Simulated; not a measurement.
{"formula": "Ce2Rh6H", "space_group": "Fm-3m", "property": "electric field gradients and quadrupole couplings", "method": {"name": "r²SCAN", "program": "dft", "known_error": "In our tests on 74 crystals, 83 quadrupole couplings of various elements lay typically 10% from the measured ones, and within 25% four times in five, though small ones can be far off."}, "notes": ["The gradients are for atoms at rest. Vzz is the tensor's principal value of largest size.", "Spin–orbit coupling is left out, which can move the gradients at and beside Ce. In our tests it moved some heavy elements' by next to nothing, and Bi's in Bi₂Se₃ by over half.", "Our tests had no ²H.", "The remaining notes are on the crystal's structure and ground state.", "r²SCAN leaves the 4f electron of trivalent Ce at the Fermi level, which can make an insulator a metal. A partly filled 4f shell has several states in r²SCAN, and a calculation can end in one that is up to 0.1 eV per atom above the lowest."], "structure": {"cell": {"a": 8.107}, "sites": [["Ce", "8c", 0.25, 0.25, 0.25], ["Rh", "24e", 0.2516, 0, 0], ["H", "4a", 0, 0, 0]], "relaxed_in": "r²SCAN", "starting_structure": "a calculated one from the Alexandria database"}, "values": {"sites": {"Ce": {"Vzz_1e21_V_per_m2": 0.0}, "Rh": {"Vzz_1e21_V_per_m2": -6.9, "asymmetry": 0.0, "Vzz_axis": "along ⟨100⟩ (towards a neighbouring H)"}, "H": {"Vzz_1e21_V_per_m2": 0.0}}}, "ground_state": {"method": "r²SCAN", "program": "dft", "energy_above_hull_meV_per_atom": 0, "magnetic_order": "none"}, "notes_on_the_results": {"notes": ["Among the atoms of Rh, Vzz lies along 3 different directions.", "By Löwdin's projections, Rh's d orbitals hold 8.27 electrons, and dxy + dx²−y² − (dxz + dyz)/2 − dz² is +0.09, with z along the axis of Vzz. These counts move charge from anions to cations, so they compare only between sites with like neighbours, and to about 0.03 electron. A positive imbalance makes Vzz more positive, but uneven p orbitals, which aren't counted, often outweigh it."]}, "run_times": {"this_property": ["r²SCAN single point with electric field gradients, 2 runs (9 atoms): 42 s (11×11×11 k-mesh) and 74 s (14×14×14 k-mesh) on 4 vCPUs (Intel Xeon).", "r²SCAN single point (9 atoms, 9×9×9 k-mesh): 27 s on 4 vCPUs (Intel Xeon).", "Together these used 9.5 vCPU-minutes."]}}